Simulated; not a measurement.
{"material": "amorphous Ba₂Ga₂O₅ on 4H-SiC", "family": "amorphous insulators on GaN and silicon carbide", "design": {"channel": "4H-SiC", "host": "Ba", "guest": "Ga", "share": 0.5, "nitrogen": 0}, "what": "one cell of amorphous Ba₂Ga₂O₅", "formula": "Ba24Ga24O60", "method": "Quenched from the melt with the learned potential PET-MAD, which also gave the vibrations, and relaxed with its cell in r²SCAN (our DFT code). The gap with vibrations is from one snapshot, so its difference from the gap at rest is noisy. A gap is at Γ. It passes over one filled level for every 20 anions, and up to as many empty ones that are spread over fewer than ten atoms. The optical permittivity is from r²SCAN in VASP.", "check_against_measurements": {"summary": "Barriers for holes were compared with 18 photoemission values from three groups, mostly of simple oxides on GaN. A change of insulator within one group's values was 0.63 eV off, against 1.03 eV for predicting no change, but among the metal oxides alone it was hardly better than predicting no change. Barriers for electrons failed the same check (1.6 eV off, no better than no change), and oxynitrides, the interface's own dipole and the other properties are unchecked.", "properties": {"barrier for holes": {"bar": "missed, with an error in a change of 0.63 eV, where 0.5 was allowed and predicting no change gives 1.03", "least_change_taken_as_resolved": "0.65 eV"}}, "failed": {"barrier for electrons": "an error in a change of 1.63 eV, against a bar of 0.50 and 1.60 for predicting no change"}}, "known_limit": "Against 12 measured cases on GaN and SiC, ten of this method's conduction edges were within about 0.8 eV, as often high as low. MgO's was about 3 eV too low, and that of an oxide of Al and Ti 1.5 eV too high. So a change in the barrier for electrons between insulators was no better than predicting none.", "caveats": ["By our own rule, a cell is partly crystallised if its cations' strongest Bragg peak is over half a perfect crystal's. Glassy ones have 0.15 to 0.4 of it, and some lie between.", "The hybrid's gaps of these glasses can miss those of real films by about 2 eV either way. Silica's is 9.9 eV against a measured 8.9 (Afanas'ev and Stesmans, 2000), and MgO's barriers on GaN are 2.3 eV for holes and 0.1 for electrons, against a measured 1.2 and 2.8 (Supardan and colleagues, 2019)."], "quench_ps": 13.8, "partly_crystallised": false, "density_g_cm3": 5.063, "optical_permittivity_zz": 3.238, "gap_ev": {"r2scan": 3.124, "hse06": 4.109, "dielectric_dependent_pbe0": 5.365, "dielectric_dependent_pbe0_with_vibrations": 5.187}, "cations": {"Ba": {"anions_around": 6.167, "median_bond_angstrom": 2.757}, "Ga": {"anions_around": 4.042, "median_bond_angstrom": 1.849}}, "largest_force_left_ev_angstrom": 0.045, "structure_from_learned_potential": {"lattice_angstrom": [[12.482, 0.0, 0.0], [0.0, 12.482, 0.0], [0.0, 0.0, 12.482]], "sites_fractional": [["Ga", 0.799, 0.8712, 0.9892], ["Ba", 0.8789, 0.1411, 0.7881], ["Ga", 0.3421, 0.0628, 0.9167], ["O", 0.4853, 0.0319, 0.8868], ["Ba", 0.1513, 0.3024, 0.8528], ["O", 0.0773, 0.7222, 0.7808], ["Ba", 0.8695, 0.6089, 0.4412], ["Ga", 0.9053, 0.3069, 0.565], ["O", 0.3623, 0.4315, 0.9643], ["O", 0.5952, 0.7672, 0.1552], ["O", 0.1631, 0.0967, 0.5697], ["Ga", 0.1569, 0.0508, 0.7074], ["O", 0.289, 0.0258, 0.7807], ["O", 0.9845, 0.2754, 0.4408], ["O", 0.6446, 0.5219, 0.1671], ["O", 0.8278, 0.1838, 0.5895], ["Ga", 0.1734, 0.6265, 0.839], ["Ga", 0.6225, 0.6471, 0.2389], ["Ba", 0.3169, 0.9935, 0.462], ["Ga", 0.1238, 0.801, 0.66], ["Ba", 0.0883, 0.9319, 0.9186], ["Ba", 0.6794, 0.6251, 0.9496], ["O", 0.2684, 0.6101, 0.5524], ["O", 0.4957, 0.3478, 0.34], ["Ga", 0.6728, 0.2495, 0.9921], ["O", 0.6806, 0.0471, 0.7661], ["O", 0.1769, 0.8004, 0.1058], ["Ba", 0.2022, 0.2054, 0.1958], ["Ba", 0.3834, 0.4923, 0.7139], ["O", 0.5498, 0.9663, 0.5849], ["O", 0.3312, 0.1908, 0.9901], ["O", 0.8416, 0.1411, 0.3238], ["O", 0.1436, 0.5904, 0.9863], ["O", 0.4701, 0.6976, 0.637], ["O", 0.8322, 0.5088, 0.8292], ["Ga", 0.9028, 0.2754, 0.318], ["O", 0.8842, 0.9661, 0.9159], ["Ba", 0.6522, 0.4511, 0.4368], ["O", 0.6475, 0.9438, 0.2963], ["Ba", 0.9651, 0.6747, 0.1042], ["Ga", 0.4047, 0.2978, 0.9128], ["O", 0.1067, 0.0326, 0.1134], ["O", 0.3169, 0.5977, 0.1138], ["Ga", 0.2228, 0.9458, 0.1287], ["O", 0.8458, 0.7383, 0.9472], ["Ga", 0.4626, 0.2895, 0.4735], ["Ba", 0.9496, 0.0476, 0.5015], ["O", 0.7001, 0.6393, 0.5586], ["O", 0.3137, 0.9613, 0.2422], ["O", 0.1803, 0.5017, 0.7692], ["O", 0.8289, 0.4335, 0.5619], ["Ba", 0.873, 0.8088, 0.7453], ["Ga", 0.6141, 0.6677, 0.6745], ["O", 0.0204, 0.5029, 0.2068], ["O", 0.3676, 0.3819, 0.5383], ["O", 0.0598, 0.9297, 0.6929], ["O", 0.6558, 0.8009, 0.7332], ["O", 0.2891, 0.7114, 0.8876], ["O", 0.5498, 0.3064, 0.9357], ["O", 0.752, 0.7093, 0.2947], ["Ga", 0.3493, 0.7329, 0.5623], ["Ba", 0.3463, 0.7488, 0.2584], ["Ga", 0.142, 0.633, 0.4805], ["O", 0.3124, 0.9496, 0.0072], ["Ba", 0.3591, 0.5048, 0.3834], ["Ba", 0.4801, 0.1439, 0.685], ["Ba", 0.6668, 0.1113, 0.4428], ["O", 0.6894, 0.3034, 0.1276], ["O", 0.8139, 0.3987, 0.3048], ["O", 0.2666, 0.8274, 0.6419], ["O", 0.1785, 0.6274, 0.3357], ["O", 0.0564, 0.5109, 0.4646], ["O", 0.2023, 0.3754, 0.3273], ["Ba", 0.8841, 0.0884, 0.129], ["Ga", 0.8615, 0.4167, 0.9365], ["Ba", 0.9833, 0.5195, 0.692], ["Ga", 0.0272, 0.3879, 0.1128], ["O", 0.1753, 0.3713, 0.0848], ["O", 0.653, 0.8877, 0.9649], ["O", 0.8295, 0.8768, 0.1366], ["Ga", 0.6695, 0.9375, 0.6636], ["O", 0.7944, 0.932, 0.586], ["O", 0.43, 0.1483, 0.4718], ["O", 0.0065, 0.3201, 0.6761], ["O", 0.0525, 0.7289, 0.549], ["O", 0.9922, 0.3636, 0.9714], ["Ba", 0.4215, 0.8445, 0.7927], ["Ba", 0.5961, 0.8002, 0.4569], ["Ba", 0.4949, 0.3861, 0.1426], ["Ga", 0.247, 0.6994, 0.0282], ["O", 0.8373, 0.4922, 0.064], ["O", 0.591, 0.562, 0.7725], ["O", 0.3845, 0.8016, 0.4408], ["O", 0.7807, 0.2942, 0.9017], ["O", 0.6774, 0.1045, 0.0129], ["O", 0.3627, 0.2901, 0.7751], ["Ba", 0.517, 0.9709, 0.1226], ["Ba", 0.6916, 0.3889, 0.7242], ["O", 0.0834, 0.1134, 0.8184], ["O", 0.989, 0.2684, 0.1929], ["Ba", 0.1712, 0.3051, 0.5332], ["Ga", 0.2498, 0.4864, 0.039], ["Ga", 0.7605, 0.4251, 0.1699], ["Ga", 0.6329, 0.0188, 0.9003], ["Ga", 0.7168, 0.8393, 0.2228], ["Ga", 0.1103, 0.4874, 0.3217], ["O", 0.5237, 0.6239, 0.3411], ["O", 0.5883, 0.2956, 0.557]]}, "structure_after_r2scan": {"lattice_angstrom": [[12.218, 0.238, 0.166], [0.238, 12.536, -0.045], [0.166, -0.045, 12.703]], "sites_fractional": [["Ga", 0.7965, 0.8703, 0.9937], ["Ba", 0.8683, 0.144, 0.8262], ["Ga", 0.3384, 0.0679, 0.9053], ["O", 0.4856, 0.042, 0.8684], ["Ba", 0.1332, 0.3076, 0.8536], ["O", 0.0697, 0.7353, 0.7772], ["Ba", 0.8784, 0.5814, 0.4214], ["Ga", 0.9269, 0.312, 0.5823], ["O", 0.3497, 0.4333, 0.955], ["O", 0.6029, 0.7535, 0.1389], ["O", 0.1645, 0.0966, 0.57], ["Ga", 0.1472, 0.0537, 0.7041], ["O", 0.2824, 0.0266, 0.7763], ["O", 0.9863, 0.2673, 0.4497], ["O", 0.6549, 0.5091, 0.1462], ["O", 0.8525, 0.2001, 0.6362], ["Ga", 0.1664, 0.6429, 0.8408], ["Ga", 0.6325, 0.6344, 0.2225], ["Ba", 0.3197, 0.986, 0.4646], ["Ga", 0.1142, 0.8073, 0.6541], ["Ba", 0.0983, 0.9342, 0.9161], ["Ba", 0.6889, 0.6101, 0.9413], ["O", 0.2543, 0.6176, 0.5695], ["O", 0.5, 0.3553, 0.3511], ["Ga", 0.6563, 0.245, 0.0212], ["O", 0.7003, 0.0193, 0.7581], ["O", 0.1783, 0.8133, 0.1049], ["Ba", 0.2075, 0.2196, 0.165], ["Ba", 0.3879, 0.495, 0.7353], ["O", 0.5148, 0.9583, 0.5978], ["O", 0.3071, 0.2041, 0.9508], ["O", 0.8452, 0.1406, 0.3318], ["O", 0.1327, 0.6129, 0.9871], ["O", 0.4621, 0.6852, 0.6419], ["O", 0.8523, 0.4868, 0.8416], ["Ga", 0.9068, 0.2721, 0.3297], ["O", 0.8897, 0.9585, 0.9228], ["Ba", 0.6588, 0.4348, 0.4514], ["O", 0.627, 0.9297, 0.2863], ["Ba", 0.9611, 0.6829, 0.1121], ["Ga", 0.4202, 0.3006, 0.9299], ["O", 0.1106, 0.0459, 0.113], ["O", 0.3116, 0.5996, 0.1036], ["Ga", 0.2269, 0.9536, 0.1285], ["O", 0.844, 0.7351, 0.95], ["Ga", 0.4644, 0.2854, 0.4733], ["Ba", 0.9418, 0.0574, 0.5157], ["O", 0.6858, 0.6255, 0.5377], ["O", 0.3234, 0.9581, 0.2349], ["O", 0.1784, 0.5108, 0.7887], ["O", 0.8395, 0.434, 0.5681], ["Ba", 0.8623, 0.829, 0.7573], ["Ga", 0.6149, 0.6598, 0.6625], ["O", 0.022, 0.5135, 0.2188], ["O", 0.3801, 0.3783, 0.5618], ["O", 0.0464, 0.9378, 0.6884], ["O", 0.6576, 0.7963, 0.7045], ["O", 0.2834, 0.7261, 0.8856], ["O", 0.5092, 0.2741, 0.0432], ["O", 0.7571, 0.6996, 0.2804], ["Ga", 0.3436, 0.7328, 0.5684], ["Ba", 0.3511, 0.7469, 0.2537], ["Ga", 0.1393, 0.6386, 0.4805], ["O", 0.3177, 0.9642, 0.0049], ["Ba", 0.3714, 0.5192, 0.4197], ["Ba", 0.4604, 0.1507, 0.6765], ["Ba", 0.6593, 0.095, 0.4154], ["O", 0.7292, 0.2718, 0.1425], ["O", 0.8153, 0.3982, 0.3117], ["O", 0.2593, 0.8374, 0.638], ["O", 0.1905, 0.6406, 0.3404], ["O", 0.0758, 0.5084, 0.4543], ["O", 0.2441, 0.4003, 0.2977], ["Ba", 0.8913, 0.102, 0.1297], ["Ga", 0.8576, 0.3904, 0.9452], ["Ba", 0.9873, 0.531, 0.6926], ["Ga", 0.0042, 0.3939, 0.1219], ["O", 0.1462, 0.3892, 0.0631], ["O", 0.6503, 0.8879, 0.956], ["O", 0.825, 0.881, 0.1363], ["Ga", 0.6545, 0.9369, 0.6448], ["O", 0.7548, 0.9487, 0.5374], ["O", 0.398, 0.16, 0.4632], ["O", 0.0468, 0.3405, 0.6635], ["O", 0.0432, 0.7344, 0.5479], ["O", 0.9645, 0.2938, 0.9814], ["Ba", 0.4255, 0.8511, 0.7799], ["Ba", 0.5977, 0.7906, 0.4493], ["Ba", 0.4577, 0.4267, 0.1732], ["Ga", 0.246, 0.7088, 0.026], ["O", 0.8685, 0.4628, 0.0802], ["O", 0.605, 0.5616, 0.7661], ["O", 0.3837, 0.7818, 0.4406], ["O", 0.7285, 0.3205, 0.9184], ["O", 0.6862, 0.1026, 0.9933], ["O", 0.4828, 0.3103, 0.8006], ["Ba", 0.5144, 0.9726, 0.1126], ["Ba", 0.6878, 0.3692, 0.7237], ["O", 0.0748, 0.1158, 0.8175], ["O", 0.9996, 0.2758, 0.2095], ["Ba", 0.1867, 0.2967, 0.5079], ["Ga", 0.2336, 0.4968, 0.0269], ["Ga", 0.7635, 0.4071, 0.1761], ["Ga", 0.6331, 0.0172, 0.8883], ["Ga", 0.7111, 0.8297, 0.2142], ["Ga", 0.1345, 0.5017, 0.3095], ["O", 0.5245, 0.6095, 0.3169], ["O", 0.5952, 0.2625, 0.5449]]}, "run_times": ["r²SCAN and HSE06 on the channel's crystal in our DFT code (8 atoms): 8 s on 16 vCPUs (Intel Xeon).", "melt, quench and vibrations of the glass with PET-MAD, 6 runs (108 atoms): 1,733 to 1,853 s each on 4 vCPUs (AMD EPYC).", "r²SCAN relaxation of the glass in our DFT code, 6 runs (108 atoms): 305 to 753 s each on 16 vCPUs (AMD EPYC, Intel Xeon).", "levels of the glass in our DFT code, once with HSE06 and twice with dielectric-dependent PBE0, 6 runs (108 atoms): 420 to 962 s each on 16 vCPUs (AMD EPYC, Intel Xeon).", "melt and quench of the insulator on the channel with PET-MAD, 10 runs (279 atoms): 776 to 3,261 s each on 16 vCPUs (AMD EPYC, Intel Xeon).", "r²SCAN relaxation of the stack in our DFT code, 10 runs (375 atoms): 189 to 953 s each on 16 vCPUs (AMD EPYC, Intel Xeon)."]}